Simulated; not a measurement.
{"title": "Selective deposition: Ru(C₆H₆)(chd) [(benzene)(1,3-cyclohexadiene)ruthenium] on a layer of the inhibitor SiMe₃(NMe₂) [(dimethylamino)trimethylsilane] on amorphous SiO₂ with 4.1 OH per nm²", "layer": {"each_molecule_binds_by": "SiMe₃(NMe₂) + H* → SiC₃H₉* + C₂H₇N", "molecules_in_the_full_cell": 4, "molecules_per_nm2": 2.8, "note": "The layer is taken as given here, whether or not it would form and last at a process's temperature."}, "notation": "A star marks what is bound to the surface, and an inhibitor's group is written as its formula in square brackets.", "series": [{"series": "Selective deposition: Ru(C₆H₆)(chd) [(benzene)(1,3-cyclohexadiene)ruthenium] on a layer of SiMe₃(NMe₂) [(dimethylamino)trimethylsilane] on each surface", "what_changes": "the surface"}, {"series": "Selective deposition: each precursor on a layer of SiMe₃(NMe₂) [(dimethylamino)trimethylsilane] on amorphous SiO₂ with 4.1 OH per nm²", "what_changes": "the precursor"}, {"series": "Selective deposition: Ru(C₆H₆)(chd) [(benzene)(1,3-cyclohexadiene)ruthenium] on a layer of each inhibitor on amorphous SiO₂ with 4.1 OH per nm²", "what_changes": "the inhibitor"}], "method": {"slab": "The slab was cut from a glass that the learned potential PET-MAD-S 1.6 quenched from the melt, and that r²SCAN+rVV10 relaxed to zero stress. Its lower part is held, and the cut bonds there are capped with H or OH. That potential chose which silanols to condense, and annealed the top, and r²SCAN+rVV10 then chose among several forms. Learned potentials proposed the layer's packing. For this record DFT relaxed all but the 34 held atoms of the slab's 149 (Si₃₃C₁₂H₄₄O₆₀), in a periodic cell of 12.05 by 12.04 Å at 91° (1.45 nm²) that is 30 Å high. Those atoms and that height are the full layer's.", "dft": "Plane-wave PAW DFT, with a cutoff of 540 eV (around which the plane waves fade out), the Γ point alone, Gaussian smearing of 0.01 eV and a dipole correction. Each gas is one molecule in a box, at the same cutoff. Structures were converged on r²SCAN+rVV10's own forces, to 0.05 eV/Å, or at worst 0.1, unless a doubt says otherwise, by our optimiser, in which a learned potential only chooses the next point. Each energy is then a single point with a search for lower electronic states, magnetic ones included. The values in HSE06-D3(BJ), optB88-vdW, rev-vdW-DF2 and ωB97M-V are such single points on r²SCAN+rVV10's structures, and not those methods' own minima or saddles.", "search": "The structures were proposed by the potential PET-MAD (PET-MAD-S 1.6, learned from r²SCAN without spin), with D3(BJ) added. For binding, the whole precursor was dropped on the layer from up to 32 starts, and the lowest were briefly annealed with the layer. A reaction's own start counts as bound too, unless the potential's way in to it has a hump that would hinder it. A lower start behind such a hump is noted, or listed as a reaction if it binds by over 1.8 eV. Each search's energies count from the lowest, in DFT, of a few forms of the layer alone, among them any lower one that it had itself made. These reactions were searched, unless a note says otherwise: the sort that is fastest on the clean face and up to two others, at the roomiest places that the layer leaves, and the likeliest of a few sorts of attack on the inhibitor. For each, the precursor was lowered into the layer from up to 32 starts, held with its bonds half made, and annealed. The lowest structures were climbed to saddles, or scanned along those bonds. Where the top was low, the precursor was also drawn back out by stages, to look for a higher point on its way in. DFT then converged the best path's top and its products, but didn't follow the path between them. A saddle has a negative curvature in DFT along the reacting bonds, and may have soft unstable motions besides. Where none was reached, the top is a structure that springs held, without the springs' energy, which can lie above or below the true saddle. Where the way in has a top too, the values are for the one whose free energy at 500 K is estimated to be higher, and each rate takes whichever is higher by its own method and temperature. A second learned potential also annealed some of the best structures, and its structure is used where DFT found that clearly lower. A lower pose or path, or another reaction altogether, may exist.", "warnings": "The optimiser's points go through the program's interface for dynamics, which can warn of a trajectory's energy whenever the search jumps to an unrelated structure. A real change of electronic state at a given structure shows against its single point, and is then listed as a doubt.", "states": "All of these are r²SCAN+rVV10's, unless a key names another method. An atom's number is its place in the cell, and a bonded neighbour is any atom within about 1.3 times the sum of the covalent radii, which at a saddle can be a mere contact. Energies count from the surface before the step, with any arriving gas far away. A slab's gap and edges are those of the whole thin slab at its k-points, surface states and underside included, so they aren't the material's own. The dipole is the whole cell's, and is positive where its positive end is on top. The room above a site is the mean distance to the inhibitors' nearest heavy atom from points 1.5, 3 and 4.5 Å above it, each counted up to 6 Å. Positions are those of the precursor and the atoms that hold it, with the vacuum along +z.", "rates": "Rates are by transition-state theory, from each named method's energies on r²SCAN+rVV10's structures, with a value for each temperature. The spread is the range of the methods' logarithms. rev-vdW-DF2 and optB88-vdW are close kin, so their agreement shows little. Gases are ideal, with their translation, rigid rotation, symmetry number and spin. Estimated vibrations come from a rule of ours, which turns a gas's rigid motions into soft vibrations and is fitted to calculated ones, so their prefactors are only typical ones. On 919 calculated states, most of them outside that fit, it misses the free energy's thermal part by 12% on average (about 13-fold in a rate at 280 °C), and by far more with bulky ligands, so it's shifted to match a like calculated state where there is one. For a bulky precursor that is bonded or reacting on an insulator's layer, that shift instead comes from fits of ours to how tightly its structure is held, made on about 4,000 calculated states. With each face left out in turn, they miss those states' thermal part by 5% on average (about threefold in a rate at 250 °C). They're less sure in the most crowded states, and at a top that is no saddle. Every site is taken to cover 0.2 nm², to match the calculated one, to ignore its neighbours and to trap each molecule that strikes it while it's empty. Desorption follows from that by detailed balance. “At once” marks a constant over kT/h, about 10¹³ s⁻¹, where this theory fails and no spread is given. A reaction's rate is how fast an unreacted site is converted for good, if that were its only reaction. A product can fall back until its by-product leaves, or until a further step uses it up, which is assumed to take a second. Only the time that a site spends unreacted is counted, so a rate can exceed that step's. The rate includes the wait for a molecule, so it can't exceed the collisions, and methods that all reach that limit may still differ on the barrier. Tunnelling, other conformers and a weakly bound molecule's free gliding are left out, so the spread isn't the whole error. These are single steps on an ideal face, and not rates of growth."}, "known_errors": ["This method's transition states missed our check against measurements: r²SCAN+rVV10 put 18 of 19, mostly of small molecules on silicon and metals, lower against the gas than experiments do, and was off by 0.38 eV on average (76% of their mean size, or 3.7 decades in a rate at 250 °C), and rev-vdW-DF2 by 0.30 eV (59%). A second check judged r²SCAN+rVV10's mean errors by pass marks that we fixed beforehand. Its measurements are mostly of small molecules, and its desorptions mostly of weakly bound ones, near 200 K. The 55 free-energy barriers to desorption from metals were 22% off, mostly too high, which passes, but is no better than guessing one value for all (rev-vdW-DF2 was 30% off, mostly too low, and misses). Without Au and Ag r²SCAN+rVV10's error is 32%, which would miss. The 31 on bare oxides and graphite were 18% off, which passes (rev-vdW-DF2 was 29% off, and misses). The 20 prefactors of desorption were 1.5 decades off, mostly too high, which only just passes, but is no better than guessing one value for all. The 16 free-energy barriers to a first reaction on metals were 26% off, mostly too low, which misses (rev-vdW-DF2 was 26% off, mostly too low, and misses). The 14 free-energy barriers to a layer's decomposition on metals were 51% off, mostly too high, which misses, and is no better than guessing one value for all (rev-vdW-DF2 was 50% off, and misses). The worst was four times too high, in a perfect layer that left its fragments no free site, and 3 more layers gave no value. The 10 chances that a precursor reacts at a collision were 4.2 decades off, too high in 8, which misses, and is no better than guessing one value for all (rev-vdW-DF2 was 4.0 decades off, too high in 8, and misses). About half of those references are our estimates from the dose that saturates a face, whereas the calculation is for its best site. The 12 chances that H₂ or CH₄ reacts at a collision with a metal were 1.6 decades off, too high in 12, which passes (rev-vdW-DF2 was 1.0 decades off, too high in 10, and passes). The 43 full layers' densities were 27% off, which misses. On metals the outcome was right for 42 of 43 molecules that react on heating, and 18 of 27 that leave whole, which misses. Another 5 of its slowest cases hadn't ended. No rate was checked for a precursor of Mo, Ru or Hf, on a native oxide, or for any precursor on a layer.", "The layer is one packing in a small periodic cell, on an ideal slab, and a missing molecule repeats in every cell. A real layer has a range of gaps, and boundaries and dirt, and can spread aside to make room. A co-reactant can also change it, as by hydrolysing a silane's remaining ligands. So these numbers don't say whether a real film grows. No barrier in a layer has been checked against a measurement.", "Forty cases on layers were searched again, from another seed and with twice the effort. In r²SCAN+rVV10, 76 bound states moved by 0.06 eV on average (5% of the binding), and three were lower by 0.2 to 0.9 eV. 126 reactions' tops moved by 0.15 eV (13% of their mean distance from the gas's level): 12 were lower by 0.2 to 1.3 eV, and 14 higher by 0.2 to 1.0. So the fastest rate at 250 °C moved over a hundredfold on 17 of 75 faces. Both searches share their potentials and their rules for sites, and can miss the same path.", "Outside the rates, energies are electronic ones, extrapolated to no smearing, with no zero-point, thermal or entropy terms and no spin–orbit coupling. They hold for this slab and coverage, and the slab's size wasn't varied for this case.", "These are calculated steps on ideal slabs, and no forecast of whether or where a film grows, even where the methods agree. A rule that we built on such steps called 22 of 50 published cases of selective deposition rightly (44%), where always saying “no selectivity” gets 25.", "The SiO₂ slab isn't in its lowest form. The values here count from the slab as it was prepared, unless they say otherwise."], "doubts": ["This is one patch of 1.5 nm² of one glass, whose sites differ from each other and from other patches'. It has strained small rings, and hollows about 5 Å deep."], "on_the_full_layer": {"doubts": ["Some of these results are doubtful; see the notes after them."], "the_layer_alone": {"room_above_the_roomiest_site_Å": 3.2, "gap_eV": {"r²SCAN+rVV10": 5.7, "HSE06-D3(BJ)": 6.59}, "band_edges_from_the_vacuum_eV": {"r²SCAN+rVV10": {"highest_filled": -6.93, "lowest_empty": -1.22}, "HSE06-D3(BJ)": {"highest_filled": -7.57, "lowest_empty": -0.97}}, "dipole_e_Å": 0.06}, "binding": {"value": {"quantity": "adsorption energy of the whole precursor, which is negative where it binds", "eV": {"r²SCAN+rVV10": -0.64, "HSE06-D3(BJ)": -0.68, "optB88-vdW": -0.85, "rev-vdW-DF2": -0.55, "ωB97M-V": -0.77}, "agreement": "The slab's 5 methods with dispersion agree on the sign, and span 0.30 eV, or 47% of r²SCAN+rVV10's value."}, "held_by": "no bond or hydrogen bond, going by distances", "shortest_distances_Å": {"its H to the face's O": 2.42}, "height_of_its_Ru_above_the_undisturbed_layer's_highest_heavy_atom_Å": 1.6, "bader_charge_of_the_bound_molecule_e": 0.01}, "reactions": [{"sort": "addition of the face's O–H to its chd ligand and its Ru", "equation": "O–H* + Ru(C₆H₆)(chd) → O–Ru(C₆H₆)(chd·H)*"}, {"sort": "loss of its chd to the gas", "equation": "Ru(C₆H₆)(chd) → Ru(C₆H₆)* + chd"}], "not_searched": ["No attack on the inhibitor was searched, since none of the usual sorts suits it and this precursor.", "The clean face's reaction O–H* + Ru(C₆H₆)(chd) → O–Ru(chd)(C₆H₆·H)* wasn't searched here."], "rates": {"celsius": [150, 250, 350], "gas_pressure_Pa": 10, "log10_collisions_with_a_site_per_second": [4.2, 4.2, 4.1], "the_whole_molecule": {"vibrations": "estimated", "entropy_of_adsorption_J_per_mol_K_at_250_C_and_1_bar": -191, "desorption": {"log10_prefactor_per_second_at_250_C": 17.9, "arrhenius_activation_energy_eV_at_250_C": {"r²SCAN+rVV10": 0.52, "optB88-vdW": 0.74, "HSE06-D3(BJ)": 0.57, "ωB97M-V": 0.66}, "log10_rate_constant_per_second": {"r²SCAN+rVV10": [11.6, 12.9, "at once"], "rev-vdW-DF2": [12.7, "at once", "at once"], "optB88-vdW": [9.1, 10.8, 11.9], "HSE06-D3(BJ)": [11.1, 12.5, "at once"], "ωB97M-V": [10.1, 11.6, 12.6], "spread": [3.6, null, null]}}, "log10_share_of_sites_taken_if_it_did_not_react": {"r²SCAN+rVV10": [-7.4, -8.7, -9.5], "rev-vdW-DF2": [-8.5, -9.5, -10.2], "optB88-vdW": [-4.9, -6.6, -7.8], "HSE06-D3(BJ)": [-6.9, -8.3, -9.2], "ωB97M-V": [-5.9, -7.4, -8.5], "spread": [3.6, 2.9, 2.4]}}, "reactions": [{"equation": "O–H* + Ru(C₆H₆)(chd) → O–Ru(C₆H₆)(chd·H)*"}, {"equation": "Ru(C₆H₆)(chd) → Ru(C₆H₆)* + chd"}]}, "notes_on_the_results": {"doubts": ["D3's coefficients for Ru switch near these structures, by a step of about 0.12 eV for each such atom, so HSE06-D3(BJ)'s values are less sure."]}}, "on_the_layer_with_one_molecule_missing": {"the_layer_alone": {"room_above_the_roomiest_site_Å": 4.3, "gap_eV": {"r²SCAN+rVV10": 5.64, "HSE06-D3(BJ)": 6.53}, "band_edges_from_the_vacuum_eV": {"r²SCAN+rVV10": {"highest_filled": -7.07, "lowest_empty": -1.43}, "HSE06-D3(BJ)": {"highest_filled": -7.71, "lowest_empty": -1.18}}, "dipole_e_Å": -0.1}, "binding": {"value": {"quantity": "adsorption energy of the whole precursor, which is negative where it binds", "eV": {"r²SCAN+rVV10": -0.71, "HSE06-D3(BJ)": -0.74, "optB88-vdW": -0.91, "rev-vdW-DF2": -0.59, "ωB97M-V": -0.82}, "agreement": "The slab's 5 methods with dispersion agree on the sign, and span 0.32 eV, or 45% of r²SCAN+rVV10's value."}, "held_by": "no bond or hydrogen bond, going by distances", "shortest_distances_Å": {"its C to an inhibitor's H": 2.61}, "height_of_its_Ru_above_the_undisturbed_layer's_highest_heavy_atom_Å": 0.7, "bader_charge_of_the_bound_molecule_e": 0.01}, "reactions": [{"sort": "addition of the face's O–H to its chd ligand and its Ru", "equation": "O–H* + Ru(C₆H₆)(chd) → O–Ru(C₆H₆)(chd·H)*", "outcome": "DFT converged a saddle. On the way in between the inhibitors, the potential found no hump that lay above both its own top of the reaction and a level 1.1 eV under the gas.", "doubts": ["Some of these results are doubtful; see the notes after them."], "values": [{"quantity": "energy of the saddle, from the layer and the gas apart", "eV": {"r²SCAN+rVV10": 0.72, "HSE06-D3(BJ)": 0.81, "optB88-vdW": 0.46, "rev-vdW-DF2": 0.89, "ωB97M-V": 0.55}, "agreement": "The slab's 5 methods with dispersion agree on the sign, and span 0.43 eV, or 60% of r²SCAN+rVV10's value."}, {"quantity": "barrier, from the bound precursor to the saddle", "eV": {"r²SCAN+rVV10": 1.43, "HSE06-D3(BJ)": 1.55, "optB88-vdW": 1.37, "rev-vdW-DF2": 1.48, "ωB97M-V": 1.37}, "agreement": "The slab's 5 methods with dispersion span 0.18 eV, or 13% of r²SCAN+rVV10's value."}, {"quantity": "that top less the same reaction's on the clean face, each from its own reactants apart, in its own cell and at its own best site, which needn't be the same one", "eV": {"r²SCAN+rVV10": 1.5, "HSE06-D3(BJ)": 1.64, "optB88-vdW": 1.49, "rev-vdW-DF2": 1.6, "ωB97M-V": 1.35}, "agreement": "The slab's 5 methods with dispersion agree on the sign, and span 0.29 eV, or 19% of r²SCAN+rVV10's value."}, {"quantity": "reaction energy with all the products on the surface, from the layer and the gas apart", "eV": {"r²SCAN+rVV10": -0.07, "HSE06-D3(BJ)": 0.1, "optB88-vdW": -0.28, "rev-vdW-DF2": 0.18, "ωB97M-V": -0.2}, "agreement": "The slab's 5 methods with dispersion disagree on the sign, and span 0.46 eV, about a value near zero."}], "states": [{"state": "the reaction's top", "energy_eV": 0.72, "lengths_Å": {"H98–C153": 1.12, "Ru138–O97": 2.95, "O97–H98": 2.47, "Ru138–C153": 2.6}, "height_of_its_Ru_above_the_undisturbed_layer's_highest_heavy_atom_Å": 0.7, "bonded_neighbours_Å": {"O97": "Si79 1.56", "H98": "C153 1.12", "Ru138": "9 C at 2.11 to 2.27", "C153": "H161 1.09, H98 1.12, C154 1.50, C152 1.53"}, "bader_charges_e": {"O97": -1.57, "H98": 0.02, "Ru138": 0.85, "C153": 0.01}, "gap_eV": {"r²SCAN+rVV10": 2.13, "HSE06-D3(BJ)": 3.29}, "dipole_e_Å": 0.96}, {"state": "the products on the surface", "energy_eV": -0.07, "lengths_Å": {"H98–C153": 1.09, "Ru138–O97": 2.13, "O97–H98": 2.47, "Ru138–C153": 3.17}, "height_of_its_Ru_above_the_undisturbed_layer's_highest_heavy_atom_Å": 0.1, "bonded_neighbours_Å": {"O97": "Si79 1.58, Ru138 2.13", "H98": "C153 1.09", "Ru138": "9 C at 2.12 to 2.29, O97 2.13", "C153": "H98 1.09, H161 1.09, C154 1.51, C152 1.52"}, "bader_charges_e": {"O97": -1.49, "H98": 0.02, "Ru138": 0.95, "C153": 0.07}, "gap_eV": {"r²SCAN+rVV10": 2.98, "HSE06-D3(BJ)": 3.99}, "dipole_e_Å": 0.52}], "positions_Å": {"the reaction's top": "Si79 11.33 6.49 15.07; O97 11.64 5.46 16.20; H98 11.05 7.24 17.81; Ru138 12.73 6.17 18.84; C139 14.60 7.35 19.16; C140 14.40 7.26 17.78; C141 14.25 5.98 17.16; C142 14.27 4.80 17.90; C143 14.35 4.89 19.31; C144 14.54 6.16 19.95; H145 14.71 8.31 19.64; H146 14.33 8.15 17.18; H147 14.02 5.94 16.10; H148 14.09 3.85 17.41; H149 14.26 4.00 19.93; H150 14.61 6.22 21.03; C151 9.94 4.97 18.69; C152 9.32 6.36 18.70; C153 10.44 7.40 18.75; C154 11.30 7.25 19.97; C155 11.42 5.95 20.52; C156 11.12 4.89 19.64; H157 9.21 4.20 18.99; H158 10.25 4.73 17.67; H159 8.71 6.51 17.81; H160 8.68 6.50 19.57; H161 10.10 8.42 18.65; H162 11.58 8.12 20.55; H163 11.91 5.79 21.48; H164 11.42 3.89 19.94"}, "notes_on_the_results": {"doubts": ["Its saddle wasn't followed down to the reactants and the products."]}}, {"sort": "loss of its chd to the gas", "equation": "Ru(C₆H₆)(chd) → Ru(C₆H₆)* + chd"}], "not_searched": ["No attack on the inhibitor was searched, since none of the usual sorts suits it and this precursor.", "The clean face's reaction O–H* + Ru(C₆H₆)(chd) → O–Ru(chd)(C₆H₆·H)* wasn't searched here."], "rates": {"celsius": [150, 250, 350], "gas_pressure_Pa": 10, "log10_collisions_with_a_site_per_second": [4.2, 4.2, 4.1], "the_whole_molecule": {"vibrations": "estimated", "entropy_of_adsorption_J_per_mol_K_at_250_C_and_1_bar": -191, "desorption": {"log10_prefactor_per_second_at_250_C": 17.9, "arrhenius_activation_energy_eV_at_250_C": {"r²SCAN+rVV10": 0.6, "optB88-vdW": 0.8, "HSE06-D3(BJ)": 0.63, "ωB97M-V": 0.71}, "log10_rate_constant_per_second": {"r²SCAN+rVV10": [10.8, 12.2, 13.1], "rev-vdW-DF2": [12.2, "at once", "at once"], "optB88-vdW": [8.4, 10.2, 11.4], "HSE06-D3(BJ)": [10.4, 11.8, 12.8], "ωB97M-V": [9.5, 11.1, 12.2], "spread": [3.8, null, null]}}, "log10_share_of_sites_taken_if_it_did_not_react": {"r²SCAN+rVV10": [-6.6, -8.0, -9.0], "rev-vdW-DF2": [-8.0, -9.2, -9.9], "optB88-vdW": [-4.2, -6.1, -7.3], "HSE06-D3(BJ)": [-6.2, -7.7, -8.7], "ωB97M-V": [-5.3, -7.0, -8.1], "spread": [3.8, 3.1, 2.6]}}, "reactions": [{"equation": "O–H* + Ru(C₆H₆)(chd) → O–Ru(C₆H₆)(chd·H)*", "note": "By r²SCAN+rVV10 at 150 °C its product mostly falls back, so its rate rests on the assumed further step, and would be higher if that is quicker.", "vibrations": "estimated", "over_its_transition_state_from_the_bound_molecule": {"log10_prefactor_per_second_at_250_C": 11.6, "arrhenius_activation_energy_eV_at_250_C": {"r²SCAN+rVV10": 1.43, "rev-vdW-DF2": 1.48, "optB88-vdW": 1.38, "HSE06-D3(BJ)": 1.56, "ωB97M-V": 1.38}, "log10_rate_constant_per_second": {"r²SCAN+rVV10": [-5.4, -2.2, 0.0], "rev-vdW-DF2": [-6.0, -2.6, -0.3], "optB88-vdW": [-4.8, -1.6, 0.5], "HSE06-D3(BJ)": [-6.9, -3.4, -1.0], "ωB97M-V": [-4.8, -1.6, 0.5], "spread": [2.1, 1.8, 1.5]}}, "log10_reverse_rate_constant_per_second": {"r²SCAN+rVV10": [4.0, 5.8, 7.0], "rev-vdW-DF2": [5.0, 6.6, 7.6], "optB88-vdW": [4.6, 6.2, 7.4], "HSE06-D3(BJ)": [5.0, 6.6, 7.7], "ωB97M-V": [4.5, 6.1, 7.3], "spread": [1.0, 0.8, 0.7]}, "log10_rate_of_first_reaching_its_product_per_site_per_second": {"r²SCAN+rVV10": [-12.0, -10.2, -8.9], "rev-vdW-DF2": [-14.0, -11.8, -10.3], "optB88-vdW": [-8.9, -7.7, -6.8], "HSE06-D3(BJ)": [-13.1, -11.0, -9.6], "ωB97M-V": [-10.0, -8.6, -7.6], "spread": [5.1, 4.1, 3.5]}, "log10_rate_per_site_per_second_if_it_were_the_only_reaction": {"r²SCAN+rVV10": [-16.1, -16.0, -15.9], "rev-vdW-DF2": [-19.0, -18.4, -17.9], "optB88-vdW": [-13.5, -13.9, -14.2], "HSE06-D3(BJ)": [-18.1, -17.6, -17.3], "ωB97M-V": [-14.5, -14.7, -14.8], "spread": [5.5, 4.5, 3.7]}}, {"equation": "Ru(C₆H₆)(chd) → Ru(C₆H₆)* + chd"}]}}, "run_times": ["annealing of the layer with the learned potential PET-MAD and D3(BJ), 2 runs (137 to 149 atoms): 374 to 556 s each on 16 vCPUs (AMD EPYC).", "search for the precursor's poses on the layer with the learned potential PET-MAD and D3(BJ), 2 runs (164 to 176 atoms): 798 to 832 s each on 16 vCPUs (AMD EPYC).", "search for the precursor's reaction in the layer with the learned potential PET-MAD and D3(BJ), 4 runs (164 to 176 atoms): 2,433 to 3,717 s each on 16 vCPUs (AMD EPYC).", "r²SCAN+rVV10 relaxation of a molecule in the DFT code, with the learned potential PET-MAD choosing the steps (27 atoms): 35 s on 16 vCPUs (AMD EPYC).", "r²SCAN+rVV10 single point of a molecule in the DFT code, with a search for lower electronic states (27 atoms): 53 s on 16 vCPUs (AMD EPYC).", "r²SCAN+rVV10 relaxation, with the learned potential PET-MAD choosing the steps, 18 runs (137 to 176 atoms): 31 to 908 s each on 16 vCPUs (AMD EPYC, Intel Xeon).", "anneals by molecular dynamics, and relaxations with a learned potential, and not DFT, 8 runs (164 to 176 atoms): 56 to 194 s each on one shared H100.", "r²SCAN+rVV10 single point, with a search for lower electronic states, 12 runs (137 to 176 atoms): 85 to 1,428 s each on 16 vCPUs (AMD EPYC, Intel Xeon).", "r²SCAN+rVV10 search for a saddle in the DFT code, with the learned potential PET-MAD choosing the steps, 3 runs (164 to 176 atoms): 132 to 856 s each on 16 vCPUs (AMD EPYC, Intel Xeon).", "r²SCAN+rVV10 held relaxation, with the learned potential PET-MAD choosing the steps, 3 runs (164 to 176 atoms): 141 to 306 s each on 16 vCPUs (Intel Xeon).", "r²SCAN+rVV10 relaxation of a molecule in the DFT code, with the learned potential PET-MAD choosing the steps (14 atoms): 103 s on 8 vCPUs (Intel Xeon).", "r²SCAN+rVV10 single point of a molecule in the DFT code, with a search for lower electronic states (14 atoms): 41 s on 8 vCPUs (AMD EPYC).", "rev-vdW-DF2 single point, with a search for lower electronic states, 2 runs (137 to 149 atoms): 55 to 59 s each on 16 vCPUs (AMD EPYC).", "optB88-vdW single point, with a search for lower electronic states, 2 runs (137 to 149 atoms): 60 to 127 s each on 16 vCPUs (Intel Xeon).", "HSE06-D3(BJ) single point, with a search for lower electronic states (149 atoms): 14 s on one H200.", "ωB97M-V single point, with a search for lower electronic states (149 atoms): 26 s on one H200.", "rev-vdW-DF2 single point of a molecule in the DFT code, with a search for lower electronic states (27 atoms): 60 s on 16 vCPUs (AMD EPYC).", "optB88-vdW single point of a molecule in the DFT code, with a search for lower electronic states (27 atoms): 26 s on 16 vCPUs (AMD EPYC).", "HSE06-D3(BJ) single point of a molecule in the DFT code, with a search for lower electronic states (27 atoms): 14 s on one H200.", "ωB97M-V single point of a molecule in the DFT code, with a search for lower electronic states (27 atoms): 28 s on one H200.", "rev-vdW-DF2 single point of a molecule in the DFT code, with a search for lower electronic states (14 atoms): 68 s on 8 vCPUs (Intel Xeon).", "optB88-vdW single point of a molecule in the DFT code, with a search for lower electronic states (14 atoms): 62 s on 8 vCPUs (Intel Xeon).", "HSE06-D3(BJ) single point of a molecule in the DFT code, with a search for lower electronic states (14 atoms): 88 s on 8 vCPUs (Intel Xeon).", "ωB97M-V single point of a molecule in the DFT code, with a search for lower electronic states (14 atoms): 239 s on 8 vCPUs (Intel Xeon).", "rev-vdW-DF2 single points on 5 structures in the DFT code, with a search for lower electronic states, 2 runs (164 to 176 atoms): 296 to 780 s each on 16 vCPUs (AMD EPYC, Intel Xeon).", "optB88-vdW single points on 5 structures in the DFT code, with a search for lower electronic states, 2 runs (164 to 176 atoms): 278 to 424 s each on 16 vCPUs (AMD EPYC).", "HSE06-D3(BJ) single points on 5 structures in the DFT code, with a search for lower electronic states (176 atoms): 5,439 s on 16 vCPUs (Intel Xeon).", "ωB97M-V single points on 5 structures in the DFT code, with a search for lower electronic states, 2 runs (164 to 176 atoms): 4,432 to 16,026 s each on 16 vCPUs (AMD EPYC, Intel Xeon).", "HSE06-D3(BJ) single point, with a search for lower electronic states (137 atoms): 19 s on one H100.", "ωB97M-V single point, with a search for lower electronic states (137 atoms): 30 s on one H100.", "HSE06-D3(BJ) single points on 5 structures in the DFT code, with a search for lower electronic states (164 atoms): 101 s on one H100."]}